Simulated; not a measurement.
{"material": "amorphous SiO₂/largely crystalline HfO₂ with an oxide layer of 50% Gd and 50% Ti", "family": "dipole layers between amorphous silica and largely crystalline hafnia", "design": {"dopant": "Gd", "codopant": "Ti", "share": 50}, "added_cations_1e14_per_cm2": {"Gd": 3.63, "Ti": 3.63}, "method": "Learned potentials made this structure. NEP89 quenched the two films, and PET-MAD relaxed them, and then, with every mass set to 25 u, melted the middle of the stack at 5000 K, held it at 3200 K for 4.5 ps, cooled it to 1400 K in 9 ps and then to 100 K, and relaxed it. r²SCAN in VASP at 420 eV (PAW, Γ point, dipole correction) then relaxed it for up to 12 steps, towards 0.12 eV/Å. Atoms tagged 0 stayed where the potentials put them, and those tagged 2 moved as one body. A threshold shift is the vacuum step of a blank, which is the same stack with a layer of HfO₂, less this stack's. The learned potential is poor for open 4f shells, so it melted Y in place of Gd, and only the DFT relaxation tells the two apart. There Gd is trivalent, with its 4f electrons held in the core, so their levels are left out of the gap. Our DFT code has no PAW file of Eu, Gd or Yb with 4f in the core, so VASP calculated these cells. The undoped ones are our DFT code's.", "check_against_measurements": "This method missed its check: for six elements, differences between mean shifts were 0.32 V off, where 0.25 was allowed and predicting no change gives 0.44. That supports a large change's direction, and not its size. The other quantities are unchecked. Measured with Gd alone, in other stacks: about −0.35 V from a cap of unknown dose, though +0.11 V without the gate's silicon overlayer (Caraveo-Frescas et al., Applied Physics Letters, 2012). Measured with Ti alone, in other stacks: about +0.25 V for 1 nm of its oxide (Maeng et al., Applied Physics Letters 96, 082905, 2010).", "limits": "There is no silicon channel, gate metal or fixed charge, and the layer was put at the interface by hand. The potentials have no explicit long-range electrostatics. PET-MAD's energies favour large dipoles more than r²SCAN's do, so it probably exaggerates differences between layers. The slab's free faces can set its gap. The melt's height is fixed by an assumed volume for each oxide, which the added thickness mostly repeats.", "note": "This is one small glass. Its step scatters from glass to glass by 0.6 to 1.2 V, depending on the layer, so only the mean of many is a prediction. A state's shares are of its weight inside VASP's PAW spheres, and another division would give other shares.", "zero_of_the_shifts": "The blank only adds HfO₂ to HfO₂, which should shift nothing, yet its vacuum step lies 0.26 ± 0.05 V from that of the stack with no layer, for an unknown cause. So the zero of these shifts is unsure by about that much, and those from the blank were mostly more negative than the measured ones.", "threshold_shift_of_all_cells_V": {"mean": -0.309, "standard_error": 0.072, "cells": 126, "mean_from_the_stack_with_no_layer": -0.04}, "r2SCAN": {"vacuum_step_hafnia_less_silica_eV": -2.025, "slab_gap_eV": 3.292, "highest_filled_state_shares": {"O": 0.94, "Si": 0.01, "Hf": 0.0, "Ti": 0.01, "Gd": 0.03}, "lowest_empty_state_shares": {"O": 0.07, "Si": 0.0, "Hf": 0.04, "Ti": 0.88, "Gd": 0.01}, "threshold_shift_V": 0.525, "largest_force_left_eV_per_angstrom": 0.101, "dopants": {"Gd": {"effective_coordination_number": 6.09, "oxygen_bond_angstrom": 2.33, "share_of_its_oxygens_on_Si": 0.52, "share_of_its_oxygens_on_Hf": 0.48}, "Ti": {"effective_coordination_number": 4.04, "oxygen_bond_angstrom": 1.838, "share_of_its_oxygens_on_Si": 0.36, "share_of_its_oxygens_on_Hf": 0.36}}, "Si_O_Si_bridges": 40, "oxygens_on_one_Si": 17, "O_O_bonds": 0}, "structure_from_the_learned_potentials": {"cell_angstrom": [10.5, 10.5, 29.0], "elements": "O Si O O O O Si O O O Si O O O Si O O Si O Si O Si O O O Si O Si Si O Si Si O O O O Si O O O O O Si O O O O O Si Si Si Si O O O O O O O O Si O O Si Si Si O O Si O Si O O Hf O Hf Hf Hf Hf O Hf O Hf Hf O O Hf O Hf O Hf O Hf O O Hf O O O Hf O Hf O O O O O O O O O O Hf O O O O O O O O O O O Hf Hf Hf O Hf O O Hf O O O O Hf O Hf O Hf O O O O Ti Gd Ti O Ti O O Gd O O Gd Ti O O O O O Gd O O O", "tags": "0101000010011010010001010111010000100011110111101101010110111110100100111122112212211212121122221111122122211221212221111222122111121211122221211111111111111111111111", "positions_angstrom": [[2.121, 7.28, 5.183], [6.655, 8.983, 9.837], [10.264, 1.556, 7.918], [2.051, 0.591, 14.06], [2.691, 8.242, 7.673], [8.355, 8.876, 6.738], [4.831, 10.38, 6.067], [0.05, 10.174, 5.958], [6.598, 2.452, 12.664], [6.27, 8.581, 8.306], [0.687, 0.964, 6.695], [2.876, 9.114, 10.998], [1.501, 2.541, 9.767], [10.127, 7.461, 5.554], [2.738, 7.519, 10.912], [0.096, 8.623, 7.97], [5.405, 4.219, 6.333], [4.642, 5.265, 10.051], [1.073, 3.748, 7.523], [0.381, 2.865, 8.678], [3.674, 9.359, 5.489], [9.673, 4.584, 10.778], [3.021, 3.514, 5.66], [7.235, 7.644, 10.568], [0.8, 4.905, 5.199], [6.764, 3.948, 12.107], [4.132, 6.743, 10.503], [4.418, 6.039, 18.8], [0.868, 6.426, 5.767], [5.865, 4.576, 10.916], [1.425, 3.586, 5.948], [3.498, 0.993, 8.29], [4.831, 1.484, 5.593], [4.603, 10.494, 7.659], [7.776, 10.146, 10.166], [6.742, 6.724, 6.576], [9.913, 8.779, 6.508], [4.023, 2.496, 7.892], [3.517, 0.829, 9.869], [0.386, 2.664, 14.246], [9.471, 8.739, 11.499], [9.346, 6.156, 10.696], [6.857, 8.356, 6.82], [3.315, 4.32, 10.388], [2.237, 2.588, 12.236], [9.689, 3.758, 9.382], [6.577, 4.834, 13.451], [1.055, 6.288, 7.386], [1.893, 2.213, 13.772], [8.58, 7.374, 11.441], [1.317, 7.613, 8.276], [8.763, 10.217, 11.475], [0.813, 2.128, 5.545], [9.624, 1.046, 11.612], [2.126, 0.716, 7.437], [4.262, 0.486, 12.388], [1.043, 1.277, 16.537], [6.137, 9.443, 5.824], [8.447, 3.956, 11.751], [1.565, 7.216, 9.816], [4.012, 10.274, 11.009], [0.685, 4.429, 11.371], [3.111, 2.839, 14.606], [5.452, 5.758, 6.946], [7.514, 10.122, 14.524], [3.242, 7.932, 6.155], [4.287, 6.706, 6.34], [5.329, 9.493, 10.527], [4.372, 2.923, 6.349], [5.309, 5.519, 8.553], [2.002, 3.518, 10.955], [8.172, 7.008, 12.968], [3.903, 0.503, 16.211], [7.892, 6.08, 17.888], [2.6, 3.373, 21.796], [4.35, 4.787, 22.282], [0.666, 5.816, 18.236], [9.725, 3.345, 19.638], [4.35, 10.034, 22.295], [6.104, 5.899, 22.001], [6.124, 8.552, 19.54], [9.599, 3.369, 21.8], [0.85, 4.784, 22.282], [2.548, 8.816, 19.721], [4.57, 6.194, 17.169], [2.6, 0.647, 21.999], [9.455, 8.483, 19.629], [4.349, 8.66, 23.767], [0.614, 0.64, 18.388], [7.846, 3.412, 23.754], [4.368, 0.781, 18.304], [9.855, 6.816, 16.862], [9.601, 2.118, 23.383], [2.599, 8.621, 21.812], [4.346, 3.415, 23.752], [0.851, 10.033, 22.295], [8.665, 3.486, 15.51], [7.116, 6.533, 15.951], [5.521, 3.023, 15.639], [10.432, 3.048, 16.32], [1.24, 4.448, 16.707], [7.852, 4.785, 22.285], [0.849, 6.219, 23.812], [0.715, 9.85, 20.186], [4.35, 0.976, 23.812], [6.097, 3.375, 21.798], [6.097, 8.622, 21.812], [0.786, 4.64, 20.044], [7.881, 3.992, 20.203], [0.85, 0.975, 23.813], [0.853, 3.413, 23.752], [9.797, 9.667, 17.988], [2.6, 7.366, 23.391], [5.236, 7.202, 14.011], [7.855, 6.219, 23.815], [9.6, 0.642, 22.004], [6.102, 0.647, 22.001], [1.142, 7.625, 18.962], [9.524, 4.498, 17.974], [7.809, 9.576, 20.233], [7.793, 1.111, 15.157], [9.601, 5.897, 21.997], [9.598, 8.618, 21.81], [4.35, 6.22, 23.811], [6.076, 3.257, 19.617], [7.848, 10.032, 22.297], [6.1, 2.123, 23.382], [2.484, 10.225, 18.245], [2.735, 3.396, 19.58], [6.751, 4.232, 17.876], [7.916, 10.336, 12.945], [2.601, 2.123, 23.381], [4.386, 9.916, 20.137], [2.599, 5.899, 21.996], [3.312, 2.616, 17.837], [6.277, 1.708, 18.252], [7.126, 2.689, 16.568], [7.85, 0.974, 23.817], [9.602, 7.365, 23.391], [0.85, 8.66, 23.767], [6.102, 7.368, 23.392], [2.788, 5.268, 18.572], [7.845, 8.659, 23.768], [4.592, 4.704, 19.955], [9.309, 6.516, 19.406], [6.895, 6.436, 14.138], [4.886, 1.391, 14.166], [9.7, 8.58, 16.435], [3.224, 8.61, 15.188], [2.291, 10.28, 15.653], [7.795, 8.119, 18.197], [2.364, 7.029, 12.4], [5.268, 8.227, 16.141], [5.415, 9.476, 17.912], [8.392, 8.97, 15.209], [3.55, 4.26, 16.254], [3.31, 7.174, 13.966], [0.745, 9.137, 15.849], [1.035, 2.159, 19.66], [4.002, 7.425, 19.568], [2.923, 5.773, 14.811], [5.956, 9.858, 14.734], [8.81, 2.138, 13.305], [6.153, 6.515, 19.088], [9.502, 2.016, 18.044], [4.355, 2.119, 19.991]]}, "structure_after_r2SCAN": {"cell_angstrom": [10.5, 10.5, 29.0], "elements": "O Si O O O O Si O O O Si O O O Si O O Si O Si O Si O O O Si O Si Si O Si Si O O O O Si O O O O O Si O O O O O Si Si Si Si O O O O O O O O Si O O Si Si Si O O Si O Si O O Hf O Hf Hf Hf Hf O Hf O Hf Hf O O Hf O Hf O Hf O Hf O O Hf O O O Hf O Hf O O O O O O O O O O Hf O O O O O O O O O O O Hf Hf Hf O Hf O O Hf O O O O Hf O Hf O Hf O O O O Ti Gd Ti O Ti O O Gd O O Gd Ti O O O O O Gd O O O", "tags": "0101000010011010010001010111010000100011110111101101010110111110100100111122112212211212121122221111122122211221212221111222122111121211122221211111111111111111111111", "positions_angstrom": [[2.121, 7.28, 5.183], [6.689, 9.017, 9.811], [10.264, 1.556, 7.918], [2.141, 0.492, 13.943], [2.691, 8.242, 7.673], [8.355, 8.876, 6.738], [4.831, 10.38, 6.067], [0.05, 10.174, 5.958], [6.725, 2.429, 12.519], [6.27, 8.581, 8.306], [0.687, 0.964, 6.695], [2.935, 9.097, 11.064], [1.528, 2.553, 9.74], [10.127, 7.461, 5.554], [2.763, 7.513, 10.908], [0.096, 8.623, 7.97], [5.405, 4.219, 6.333], [4.684, 5.289, 10.051], [1.073, 3.748, 7.523], [0.381, 2.865, 8.678], [3.674, 9.359, 5.489], [9.75, 4.63, 10.722], [3.021, 3.514, 5.66], [7.295, 7.689, 10.54], [0.8, 4.905, 5.199], [6.877, 3.953, 12.042], [4.169, 6.764, 10.5], [4.688, 5.981, 18.65], [0.868, 6.426, 5.767], [5.92, 4.644, 10.938], [1.425, 3.586, 5.948], [3.498, 0.993, 8.29], [4.831, 1.484, 5.593], [4.603, 10.494, 7.659], [7.831, 10.179, 10.066], [6.742, 6.724, 6.576], [9.913, 8.779, 6.508], [4.023, 2.496, 7.892], [3.503, 0.804, 9.863], [0.59, 2.595, 14.194], [9.596, 8.773, 11.328], [9.422, 6.195, 10.61], [6.857, 8.356, 6.82], [3.372, 4.333, 10.363], [2.332, 2.589, 12.165], [9.708, 3.787, 9.345], [6.807, 4.762, 13.448], [1.055, 6.288, 7.386], [2.086, 2.122, 13.681], [8.676, 7.427, 11.349], [1.317, 7.613, 8.276], [8.903, 10.259, 11.302], [0.813, 2.128, 5.545], [9.754, 1.097, 11.421], [2.126, 0.716, 7.437], [4.299, 0.537, 12.358], [1.301, 1.201, 16.435], [6.137, 9.443, 5.824], [8.546, 3.994, 11.69], [1.588, 7.234, 9.814], [4.042, 10.281, 11.003], [0.749, 4.447, 11.331], [3.326, 2.705, 14.51], [5.452, 5.758, 6.946], [7.692, 10.06, 14.362], [3.242, 7.932, 6.155], [4.287, 6.706, 6.34], [5.384, 9.529, 10.538], [4.372, 2.923, 6.349], [5.309, 5.519, 8.553], [2.061, 3.53, 10.909], [8.295, 7.065, 12.887], [4.182, 0.364, 16.087], [8.164, 6.021, 17.754], [2.881, 3.289, 21.634], [4.632, 4.704, 22.12], [0.91, 5.756, 18.117], [9.989, 3.29, 19.495], [4.631, 9.951, 22.134], [6.386, 5.816, 21.84], [6.421, 8.497, 19.402], [9.88, 3.286, 21.638], [1.131, 4.701, 22.12], [2.823, 8.743, 19.578], [4.806, 6.142, 17.019], [2.881, 0.564, 21.838], [9.738, 8.407, 19.493], [4.63, 8.577, 23.606], [0.893, 0.576, 18.287], [8.127, 3.328, 23.593], [4.636, 0.712, 18.188], [10.11, 6.741, 16.741], [9.882, 2.035, 23.222], [2.881, 8.538, 21.65], [4.628, 3.332, 23.591], [1.132, 9.949, 22.134], [8.894, 3.371, 15.422], [7.368, 6.543, 15.856], [5.73, 3.049, 15.545], [10.666, 2.963, 16.229], [1.475, 4.322, 16.683], [8.133, 4.701, 22.124], [1.131, 6.136, 23.651], [1.004, 9.788, 20.047], [4.632, 0.892, 23.651], [6.378, 3.291, 21.636], [6.379, 8.539, 21.651], [1.053, 4.569, 19.901], [8.151, 3.934, 20.062], [1.132, 0.891, 23.652], [1.134, 3.33, 23.591], [10.082, 9.614, 17.882], [2.882, 7.282, 23.23], [5.309, 7.004, 13.954], [8.137, 6.135, 23.654], [9.881, 0.558, 21.843], [6.384, 0.564, 21.84], [1.414, 7.559, 18.831], [9.756, 4.432, 17.846], [8.095, 9.52, 20.096], [7.732, 1.088, 14.991], [9.883, 5.814, 21.836], [9.88, 8.535, 21.649], [4.631, 6.137, 23.65], [6.342, 3.203, 19.476], [8.13, 9.949, 22.136], [6.382, 2.039, 23.221], [2.758, 10.147, 18.115], [2.996, 3.328, 19.432], [7.006, 4.19, 17.763], [8.142, 10.364, 12.82], [2.882, 2.04, 23.22], [4.645, 9.858, 19.997], [2.88, 5.816, 21.835], [3.554, 2.513, 17.717], [6.516, 1.666, 18.104], [7.321, 2.654, 16.448], [8.132, 0.89, 23.656], [9.883, 7.282, 23.23], [1.132, 8.577, 23.606], [6.383, 7.284, 23.231], [3.065, 5.206, 18.464], [8.127, 8.576, 23.607], [4.884, 4.654, 19.808], [9.602, 6.438, 19.278], [7.046, 6.415, 14.061], [5.195, 1.338, 14.078], [9.931, 8.522, 16.335], [3.368, 8.524, 15.081], [2.485, 10.232, 15.54], [8.114, 8.049, 18.113], [2.372, 6.951, 12.368], [5.374, 8.226, 16.029], [5.751, 9.462, 17.808], [8.67, 9.049, 15.113], [3.778, 4.197, 16.133], [3.385, 7.062, 13.895], [0.975, 9.064, 15.732], [1.313, 2.106, 19.526], [4.278, 7.385, 19.396], [2.911, 5.683, 14.761], [6.161, 9.632, 14.463], [8.977, 2.152, 13.19], [6.421, 6.479, 18.918], [9.782, 1.933, 17.95], [4.624, 2.068, 19.852]]}, "run_times": ["melt and quench of 2 cells with the learned potential PET-MAD, 64 runs (166 atoms): 3,699 to 5,642 s each on 4 vCPUs (AMD EPYC).", "r²SCAN relaxation in VASP, 128 runs (166 atoms): 1,316 to 18,866 s each on 16 vCPUs (AMD EPYC, Intel Xeon).", "HSE06 single point in VASP, 4 runs (166 atoms): 1,279 to 2,992 s each on 16 vCPUs (AMD EPYC, Intel Xeon)."]}